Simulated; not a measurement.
{"formula": "CaCo4Sn6", "space_group": "I-42m", "property": "electric field gradients and quadrupole couplings", "method": {"name": "r²SCAN", "program": "dft", "known_error": "In our tests on 74 crystals, 83 quadrupole couplings of various elements lay typically 10% from the measured ones, and within 25% four times in five, though small ones can be far off."}, "notes": ["The gradients are for atoms at rest. Vzz is the tensor's principal value of largest size. A coupling is the size of eQVzz/h, for the isotope's tabulated quadrupole moment Q (Stone, IAEA, INDC(NDS)-0833, 2021). A site's number counts its element's sites in the structure's order.", "Spin–orbit coupling is left out, which can move the gradients at and beside Sn. In our tests it moved some heavy elements' by next to nothing, and Bi's in Bi₂Se₃ by over half.", "The remaining notes are on the crystal's structure and ground state.", "r²SCAN puts the magnetic metals Cr, Fe and Co too low in energy beside many of their compounds, so one that has been made can seem unstable, most of all where that element is among its competing phases. r²SCAN puts grey tin, the reference for Sn, about 0.1 eV per atom too far below white tin, the metal (against the real difference in Mehl et al., arXiv:2010.07168). So a metal's formation energy can be about 0.1 eV too high for each Sn atom, as our fit to measured intermetallics also finds, with a wide scatter. That changes its energy above the hull only where elemental Sn is a competing phase."], "caution": "Some of these results are doubtful; see the notes after them.", "values": {"sites": {"Ca": {"Vzz_1e21_V_per_m2": 3.02, "asymmetry": 0.0, "isotope": "43Ca", "quadrupole_coupling_size_MHz": 2.98, "highest_NQR_line_MHz": 0.639}, "Co": {"Vzz_1e21_V_per_m2": -3.03, "asymmetry": 0.27, "Vzz_axis": "at 46° to its shortest bond (to Sn)", "isotope": "59Co", "quadrupole_coupling_size_MHz": 30.8, "highest_NQR_line_MHz": 6.55}, "Sn1": {"Vzz_1e21_V_per_m2": 24.8, "asymmetry": 0.38}, "Sn2": {"Vzz_1e21_V_per_m2": -24.8, "asymmetry": 0.12}}}, "structure": {"cell": {"a": 6.678, "c": 9.294}, "sites": [["Ca", "2a", 0, 0, 0], ["Co", "8i", 0.1698, 0.1698, 0.4231], ["Sn", "4c", 0, 0.5, 0], ["Sn", "8i", 0.1754, 0.1754, 0.7056]], "relaxed_in": "r²SCAN", "starting_structure": "a calculated one from the Open Quantum Materials Database"}, "ground_state": {"method": "r²SCAN", "program": "dft", "energy_above_hull_meV_per_atom": 42, "magnetic_order": "none"}, "notes_on_the_results": {"notes": ["By Löwdin's projections, Co's d orbitals hold 8.10 electrons, and dxy + dx²−y² − (dxz + dyz)/2 − dz² is −0.10, with z along the axis of Vzz. These counts move charge from anions to cations, so they compare only between sites with like neighbours, and to about 0.03 electron. A positive imbalance makes Vzz more positive, but uneven p orbitals, which aren't counted, often outweigh it.", "At Ca, Sn1 and Sn2, a coarser mesh of k-points may change the gradient by up to a quarter, or by 0.04 × 10²¹ V/m² where it is small."]}, "run_times": {"this_property": ["r²SCAN single point with electric field gradients (11 atoms, 10×10×10 k-mesh): 21 s on 16 vCPUs (AMD EPYC).", "r²SCAN single point with electric field gradients (11 atoms, 432 k-points): 35 s on 4 vCPUs (AMD EPYC).", "r²SCAN single point (11 atoms, 432 k-points): 43 s on 4 vCPUs (AMD EPYC).", "Together these used 11 vCPU-minutes."]}}